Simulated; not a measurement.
{"formula": "Mg3Au2In", "space_group": "P4/mmm", "property": "plasma frequency and Fermi velocity", "method": {"name": "r²SCAN", "program": "The DFT code and BoltzTraP2 26.3.1", "known_error": "In our tests on 28 metals, its plasma frequencies missed the measured ones by 13% in the median and were mostly too high, most of all in the magnets Fe and FeSn, at 1.7 and 2.6 times the measured."}, "notes": ["BoltzTraP2 interpolated the bands from 424 irreducible k-points. The sums over the Fermi surface are at 300 K, without spin–orbit coupling. The plasma frequency is Drude's, unscreened. All electrons are taken to have one mean free path λ, which isn't calculated. Correlations that make electrons heavier are left out."], "values": {"plasma_frequency_eV": 8.1, "rms_fermi_velocity_1e5_m_per_s": 12.8, "resistivity_times_mean_free_path_1e-16_ohm_m2": 10.1, "lowest_plasma_frequency_eV": 8.0, "highest_plasma_frequency_eV": 8.15, "resistivity_times_mean_free_path_along_best_axis_1e-16_ohm_m2": 10.0, "resistivity_times_mean_free_path_along_worst_axis_1e-16_ohm_m2": 10.2}, "structure": {"cell": {"a": 3.276, "c": 10.768}, "sites": [["Mg", "1a", 0, 0, 0], ["Mg", "2g", 0, 0, 0.2994], ["Au", "2h", 0.5, 0.5, 0.1519], ["In", "1d", 0.5, 0.5, 0.5]], "relaxed_in": "r²SCAN", "starting_structure": "a calculated one from the Alexandria database"}, "ground_state": {"method": "r²SCAN", "program": "dft", "energy_above_hull_meV_per_atom": 29, "magnetic_order": "none"}, "notes_on_the_results": {"notes": ["The plasma frequency is 8.15 eV in the ab plane and 8.00 along c, with a root mean square of 8.10. On their own k-mesh, these sums have 0.30 states per eV and atom at the Fermi level.", "The resistivity times λ is 10.0 × 10⁻¹⁶ Ω m² in the ab plane and 10.2 along c, with a harmonic mean of 10.1."]}, "run_times": {"this_property": ["r²SCAN single point with band energies, 2 runs (6 atoms, 392 k-points): 12 s (bands at 72 k-points) and 18 s (bands at 180 k-points) on 4 vCPUs (AMD EPYC).", "r²SCAN single point with band energies, 3 runs (6 atoms, 392 k-points): from 8 s (bands at 320 k-points) to 11 s (bands at 424 k-points) on 16 vCPUs (AMD EPYC), summing to 28 s.", "BoltzTraP2, band interpolation and Boltzmann transport, 3 runs (6 atoms): from 10 s (6 bands, 72 irreducible k-points) to 11 s (6 bands, 424 irreducible k-points) on 4 vCPUs (AMD EPYC), summing to 31 s.", "Together these used 12 vCPU-minutes."]}}